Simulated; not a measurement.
{"formula": "Sr2Fe3O3Se2", "space_group": "Pbam", "property": "lattice thermal conductivity", "of": {"temperature_K": 600}, "method": {"name": "the phonons' Boltzmann equation with three-phonon, four-phonon and isotope scattering but none by spins, and wave-like tunnelling between branches, on forces from r²SCAN", "program": "The DFT code, phono3py 4.13 and FourPhonon 1.3, with our own scripts for the force constants", "known_error": "In our test of r²SCAN near 300 K on 7 crystals with such strongly damped phonons, it was typically a factor of 1.4 from the measured value, and mostly too low. None of those was a metal or a magnet, or held hydrogen."}, "notes": ["The crystal is taken as perfectly ordered, and any mixing of its elements on one kind of site, as in a solid solution, would usually lower the conductivity, and greatly if their masses differ widely.", "The conductivity is a mean over directions, for the perfect lattice as it is at 0 K, whether or not that survives to this temperature.", "The force constants were fitted to the forces in 36 randomly displaced supercells, with Born charges found by perturbation theory with PBEsol+U, on the crystal as relaxed in that, with a U of 3.5 eV on Fe.", "The strongest bonds set the cubic forces' share, which says little of a loosely held atom.", "The carriers' medians are weighted by the heat that each mode carries, and that of the free path needn't be the product of the other two. These medians follow whichever modes still carry the heat, so more scattering can raise them.", "The carriers' speed along a direction is only its part that way, and the figures that name no direction are of the mean.", "Branches are counted from the lowest at each wavevector.", "The phonons' mesh has 385 wavevectors, and a listed mode's share of the heat is that of all its equivalent wavevectors together. The modes nearest Γ also stand for the longer waves that the mesh misses, so their shares, and those of the lowest frequencies, depend on the mesh. The four-phonon rates are sampled at random, so the lifetime and share of a mode that is scattered mostly that way can be far off.", "Tunnelling between branches is in the conductivity, and is left out of the shares of the heat and of the medians.", "An element's sites are numbered in the order in which the structure lists them.", "The heat capacity and the diffusivity too are the vibrations' alone.", "Wavevectors q are in the reciprocal axes of the conventional cell.", "The remaining notes are on the crystal's structure and ground state.", "r²SCAN can choose the wrong magnetic order, or give one to a crystal that really has none.", "r²SCAN puts the magnetic metals Cr, Fe and Co too low in energy beside many of their compounds, so this crystal's energy above the hull may be too high."], "caution": "Some of these results are doubtful; see the notes after them.", "structure": {"cell": {"a": 7.81, "b": 10.266, "c": 3.947}, "sites": [["Sr", "4g", 0.0914, 0.3493, 0], ["Fe", "2a", 0, 0, 0], ["Fe", "4h", 0.2435, 0.5868, 0.5], ["O", "2d", 0, 0.5, 0.5], ["O", "4g", 0.2329, 0.0824, 0], ["Se", "4h", 0.0988, 0.8348, 0.5]], "relaxed_in": "r²SCAN", "starting_structure": "a calculated one from the Open Quantum Materials Database"}, "values": {"conductivity_W_per_m_K": 1.3, "conductivity_by_axis_W_per_m_K": {"a": 1.2, "b": 0.78, "c": 1.9}, "isotopically_pure_conductivity_W_per_m_K": 1.3, "conductivity_in_100_nm_grains_W_per_m_K": 1.2, "conductivity_by_axis_within_one_100_nm_grain_W_per_m_K": {"a": 1.1, "b": 0.72, "c": 1.8}, "frequency_below_which_heat_is_carried_in_100_nm_grains_cm-1": {"50%": 65, "90%": 235}, "percent_of_heat_by_the_lowest_three_branches_in_100_nm_grains": 49, "lattice_thermal_diffusivity_mm2_per_s": 0.51, "isochoric_heat_capacity_MJ_per_m3_K": 2.55, "heat_carriers": {"median_free_path_nm": 4.1, "median_speed_km_per_s": 2.5, "median_lifetime_ps": 1.6, "percent_of_heat_capacity_that_carries_half_the_heat": 1.2}, "heat_carriers_along_the_best_direction": {"median_speed_km_per_s": 2.3, "median_lifetime_ps": 1.1, "percent_of_heat_capacity_that_carries_half_the_heat": 1.6}, "heat_carriers_along_the_worst_direction": {"median_speed_km_per_s": 1.9, "median_lifetime_ps": 2.5, "percent_of_heat_capacity_that_carries_half_the_heat": 0.28}, "frequency_below_which_heat_is_carried_cm-1": {"50%": 59, "90%": 230}, "percent_of_heat_by_frequency_cm-1": {"0 to 50": 41, "50 to 100": 30, "100 to 150": 9, "150 to 200": 7, "200 to 250": 5, "250 to 300": 3, "over 300": 5}, "percent_of_heat_by_branch": {"1": 17, "2": 20, "3": 17, "4": 6, "5": 2, "6": 2, "7 to 60": 36}, "modes_that_carry_the_most_heat": [{"branch": 3, "at": "q = (1/7, 0, 0)", "equivalent_wavevectors": 2, "frequency_cm-1": 27, "speed_km_per_s": 4.4, "lifetime_ps": 13, "percent_of_heat": 3.2}, {"branch": 3, "at": "q = (0, 0, 1/11)", "equivalent_wavevectors": 2, "frequency_cm-1": 44, "speed_km_per_s": 5.4, "lifetime_ps": 5.5, "percent_of_heat": 2.7}, {"branch": 2, "at": "q = (1/7, 0, 0)", "equivalent_wavevectors": 2, "frequency_cm-1": 21, "speed_km_per_s": 3.3, "lifetime_ps": 17, "percent_of_heat": 2.4}, {"branch": 3, "at": "q = (1/7, 1/5, 0)", "equivalent_wavevectors": 4, "frequency_cm-1": 39, "speed_km_per_s": 4.2, "lifetime_ps": 5.6, "percent_of_heat": 2.3}, {"branch": 2, "at": "q = (0, 0, 1/11)", "equivalent_wavevectors": 2, "frequency_cm-1": 25, "speed_km_per_s": 3.3, "lifetime_ps": 10, "percent_of_heat": 1.9}, {"branch": 1, "at": "q = (1/7, 0, 1/11)", "equivalent_wavevectors": 4, "frequency_cm-1": 23, "speed_km_per_s": 2.6, "lifetime_ps": 9.8, "percent_of_heat": 1.8}, {"branch": 2, "at": "q = (0, 1/5, 1/11)", "equivalent_wavevectors": 4, "frequency_cm-1": 30, "speed_km_per_s": 3.1, "lifetime_ps": 7.1, "percent_of_heat": 1.8}, {"branch": 2, "at": "q = (1/7, 1/5, 0)", "equivalent_wavevectors": 4, "frequency_cm-1": 29, "speed_km_per_s": 3.1, "lifetime_ps": 7.1, "percent_of_heat": 1.6}], "heat_capacity_weighted_anharmonic_linewidth_percent_of_frequency": 7.6, "that_linewidth_without_four_phonon_scattering_percent": 4.8, "cubic_forces_at_classical_thermal_displacements_percent_of_harmonic": 28, "four_phonon_percent_of_heat_carrying_phonons_scattering": 24, "tunnelling_percent_of_conductivity": 33}, "ground_state": {"method": "r²SCAN", "program": "dft", "energy_above_hull_meV_per_atom": 101, "magnetic_order": "antiferromagnetic"}, "notes_on_the_results": {"notes": ["The forces are those of the antiferromagnetic state that was calculated, at 0 K. Its spins then have less symmetry than the crystal, so the fit averages the force constants over their domains, and misses the harmonic forces by 2.4%. Heat that the spins carry is left out, and so is their scattering of phonons. That scattering would lower the lattice's part, above all where the spins are disordered. In our test at 300 K, MnF₂, MnO and MnTe, and NiO and Fe₂O₃ with a U, came out at 0.7 to 1.4 times their measured conductivities, but Cr₂O₃ at 3.4 times.", "The conductivity would be 28% higher without four-phonon scattering, and unchanged in the relaxation-time approximation.", "Our own correction for the longest sound waves, which phono3py's mesh samples poorly, gives 9% of the conductivity.", "The grains' walls are taken to scatter every phonon. The conductivity in grains includes 0.42 W/(m K) of tunnelling, which was calculated again with the walls' scattering added to the modes' widths. The values by axis within one grain include tunnelling.", "Tunnelling isn't calculated again for the mean values without four-phonon scattering and with one isotope of each element, but is held at 0.42 W/(m K).", "By the fitted force constants, the lowest optical mode at Γ is 44 cm⁻¹, with 35% of its kinetic energy on Fe (21% on Fe2 and 13% on Fe1), 30% on Sr, 25% on Se and 10% on O; and the lowest mode of the waves that double the cell, at q = (0, 1/2, 0), is 38 cm⁻¹, moving the atoms mostly along a, with 33% of its kinetic energy on Fe (22% on Fe2 and 11% on Fe1), 32% on Sr and 26% on Se. Under 40 cm⁻¹ the fit can be off by tens of cm⁻¹, and can hide a weak instability. A mode can be low because its atoms are heavy, so these shares needn't show which atom is held most loosely.", "At 600 K its phonons are strongly damped. Heat then also shifts their frequencies, which is left out, and can change the value by a third or more.", "A separate calculation of its harmonic spectrum, by frozen waves, found no imaginary mode at its own wavevectors.", "The remaining notes are on the crystal's structure and ground state.", "In its magnetic order, a distortion shifts atoms by up to 0.04 Å, which is averaged out in the structure that is given.", "Without a U, the gap in r²SCAN of a compound with moments on an open d shell can be several times too narrow."]}, "run_times": {"this_property": ["Drawing of randomly displaced supercells: 3 s on 4 vCPUs (Intel Xeon).", "r²SCAN single point, 38 runs (spin-polarised): from 83 s (160 atoms, 2 k-points) to 13 min (200 atoms, 2×2×2 k-mesh) on 16 vCPUs (AMD EPYC), summing to 2.5 h.", "r²SCAN single point, 2 runs (200 atoms, 9 k-points, spin-polarised): 6.9 to 8.3 min each on 32 vCPUs (AMD EPYC).", "PBEsol+U single point, 3 runs (40 atoms, spin-polarised): from 22 s (18 k-points) to 62 s (60 k-points) on 16 vCPUs (AMD EPYC), summing to 1.8 min.", "PBEsol+U search for the lowest filling of the orbitals (40 atoms, 9 k-points, spin-polarised, light settings): 87 s on 16 vCPUs (AMD EPYC).", "PBEsol+U relaxation (40 atoms, 18 k-points, spin-polarised, 5 steps): 47 s on 16 vCPUs (AMD EPYC).", "PBEsol+U single point with band energies, 3 runs (40 atoms, 60 k-points, spin-polarised): from 84 s (bands at 27 k-points) to 2.7 min (bands at 54 k-points) on 16 vCPUs (AMD EPYC), summing to 6.5 min.", "PBEsol+U DFPT permittivity and Born charges with their ground state (40 atoms, 36 k-points, spin-polarised): 1.7 h on 32 vCPUs (Intel Xeon).", "phono3py and FourPhonon, phonon Boltzmann transport with three-phonon scattering and randomly sampled four-phonon processes, after a fit of force constants to given forces (20 atoms, 385 three-phonon q-points): 3.4 min on 16 vCPUs (AMD EPYC).", "Together these used 106 vCPU-hours."]}}